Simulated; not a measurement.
{"subject": "Segregation of Si in place of Ti to the Σ5 (310)[001] symmetric tilt boundary of TiN (rock salt)", "series": ["Guests in place of Ti at the Σ5 (310)[001] symmetric tilt boundary of TiN (rock salt), in which the guest changes", "Si in place of Ti at the grain boundaries of TiN (rock salt), in which the boundary changes"], "method": "Plane-wave PAW r²SCAN, at a cutoff of 510 eV, with no spin–orbit coupling, zero-point energy or entropy. The periodic cell has 152 sites and one guest for every 0.57 nm² of the boundary, 7.9 Å from its images. Its size is fixed, and its second boundary, whose atoms are held, is 13.4 Å away. The learned potential PET-MAD proposed forms at the boundary from 42 starts. r²SCAN relaxed 6 of those forms, mostly the likeliest to be lowest. The perfect crystal, in a cell of 128 sites, was searched likewise. Throughout, the perfect crystal included, the guest replaces one Ti atom. It may prefer another sort of site, which isn't compared here. A guest beside a vacancy wasn't tried, and a large one may lie lower there. Relaxations ran to 0.015 eV/Å, looser than the program's default, on 6 k-points with a Gaussian smearing of 0.25 eV. Each energy is a single point on 36 k-points, at a smearing of 0.15 eV, with a search for lower electronic states, extrapolated to no smearing. In those the program solves a few k-points and interpolates to the rest, which isn't its default, and the search's trials take a coarser mesh. The other cells' meshes are about as dense. The other methods are such single points on r²SCAN's lowest structures, scaled to their own volume of TiN: PBEsol (480 eV, lengths × 0.9931) and RPBE (480 eV, lengths × 1.01). Neighbours are an element's atoms up to 1.25 times as far as its nearest. A segregation energy is a form's energy less that of the guest's lowest form in the perfect crystal, so a negative one means that the boundary binds it. Whether the guest would dissolve or precipitate isn't tested.", "known_errors": "In our tests on 6 cases in conducting compounds, twice the area moved the lowest segregation energy by 0.03 eV on average (3% of the mean size, and at most 0.05 eV), and the change in the work of separation by 0.02 eV on average (2% of the mean size, and at most 0.03 eV). Harder searches on other potentials found a form over 0.05 eV lower, in the bulk or at the boundary, in 1 of 20 random cases, and on the faces in 1 of 20. The wider cells were of NiAl, RuAl and TiN, the searches were in those, ZrN and TaN, and neither had a silicide or an antisite.", "lab_check": "Too few measurements could be compared to pass or fail our segregation energies in conducting compounds. Against the only one, a loosely measured free energy in NiAl, r²SCAN bound the guest too strongly, by 438% of the measured size.", "clean_boundary": {"method": "r²SCAN", "crystal": "rock salt", "sigma": 5, "disorientation_deg": 36.87, "energy_J_m2": 1.994, "excess_volume_A": 0.64, "work_of_separation_J_m2": 2.0, "roomiest_hole_radius_A": 2.1, "roomiest_hole_radius_in_the_bulk_A": 1.83, "repeat_in_coincidence_cells": 1, "found_by": "A search of 609 trials on interatomic potentials, ranked by the learned PET-MAD, varied the grains' slide, the boundary's number of atoms and its repeat, at the crystal's composition. r²SCAN relaxed the lowest candidates, and this is the lowest of those that ended soundly, or the simplest that ties with it. Another form lies within 3% of its energy."}, "in_the_perfect_crystal": [{"form": "in place of Ti", "r²SCAN": {"site_without_the_guest": {"neighbours": "6 N at a mean 2.12 Å", "Voronoi_volume_A3": 9.5}, "guest_to_neighbours_A": {"N": [1.95, 1.95, 1.95, 1.95, 1.95, 1.95]}, "guest_Voronoi_volume_A3": 7.4, "largest_move_of_the_host_A": 0.17, "guest_Bader_charge_e": 3.06}}], "at_the_boundary": [{"form": "in place of Ti, 2.1 Å from the plane", "such_places_per_nm2": 7.06, "r²SCAN": {"site_without_the_guest": {"neighbours": "5 N at a mean 2.08 Å", "Voronoi_volume_A3": 10.8}, "guest_to_neighbours_A": {"N": [1.85, 1.85, 2.02, 2.03, 2.32]}, "guest_Voronoi_volume_A3": 9.5, "largest_move_of_the_host_A": 0.28, "guest_Bader_charge_e": 2.13, "segregation_energy_eV": -0.46}}, {"form": "in place of Ti, 2.6 Å from the plane (the tightest site)", "such_places_per_nm2": 7.06, "r²SCAN": {"site_without_the_guest": {"neighbours": "6 N at a mean 2.11 Å", "Voronoi_volume_A3": 9.4}, "guest_to_neighbours_A": {"N": [1.84, 1.88, 2.0, 2.0, 2.0, 2.1]}, "guest_Voronoi_volume_A3": 7.6, "largest_move_of_the_host_A": 0.17, "guest_Bader_charge_e": 3.06, "segregation_energy_eV": -0.23}}, {"form": "in place of Ti, 1.1 Å from the plane", "such_places_per_nm2": 7.06, "r²SCAN": {"site_without_the_guest": {"neighbours": "6 N at a mean 2.16 Å", "Voronoi_volume_A3": 10.3}, "guest_off_that_site_A": 0.48, "guest_to_neighbours_A": {"N": [1.73, 1.74, 1.88, 1.88]}, "guest_Voronoi_volume_A3": 9.0, "largest_move_of_the_host_A": 0.36, "guest_Bader_charge_e": 3.06, "segregation_energy_eV": -0.22}}, {"form": "in place of Ti, 0.7 Å from the plane (the roomiest site)", "such_places_per_nm2": 7.06, "r²SCAN": {"site_without_the_guest": {"neighbours": "5 N at a mean 2.13 Å", "Voronoi_volume_A3": 11.5}, "guest_off_that_site_A": 0.51, "guest_to_neighbours_A": {"N": [1.78, 1.83, 1.9]}, "guest_Voronoi_volume_A3": 11.0, "largest_move_of_the_host_A": 0.37, "guest_Bader_charge_e": 1.95, "segregation_energy_eV": -0.19}}, {"form": "in place of Ti, 3.3 Å from the plane", "such_places_per_nm2": 7.06, "r²SCAN": {"site_without_the_guest": {"neighbours": "6 N at a mean 2.15 Å and 12 Ti at a mean 3.02 Å", "Voronoi_volume_A3": 9.8}, "guest_to_neighbours_A": {"N": [1.82, 1.93, 1.93, 1.94, 1.96]}, "guest_Voronoi_volume_A3": 8.0, "largest_move_of_the_host_A": 0.2, "guest_Bader_charge_e": 2.98, "segregation_energy_eV": 0.44}}], "lowest_form": {"segregation_energy_eV": {"r²SCAN": -0.46, "PBEsol": -0.26, "RPBE": -0.3}, "agreement": "The methods agree on the sign. In r²SCAN, PBEsol and RPBE the boundary binds the guest. They span 0.20 eV, or 43% of the largest."}, "cohesion": {"method": "The cell is parted at the weakest cut that was found for the clean boundary (others may be as weak) by 13 Å of vacuum, with a dipole correction, and relaxed. The change in the work of separation is the guest's energy on the faces less that in its lowest form at the boundary (Rice and Wang's measure), so a positive one strengthens it and a negative one embrittles it. This is ideal brittle parting, with no plasticity, and it matters only as far as the guest gathers there. r²SCAN relaxed 5 of the potential's forms on the faces.", "lab_check": "Too few measurements could be compared to pass or fail our changes to cohesion in conducting compounds. r²SCAN had the right sign for 0 of 2 guests that mechanical tests find to strengthen NiAl's boundaries, or for 2 of 2 with the guest left where the cut finds it. No other compound was checked.", "with_the_guest_in_its_lowest_form_on_or_just_under_either_face": {"form": "in place of Ti, in the outermost plane of a face that ends in N and Ti", "r²SCAN": {"site_without_the_guest": {"neighbours": "4 N at a mean 2.03 Å"}, "guest_off_that_site_A": 0.35, "guest_to_neighbours_A": {"N": [1.8, 1.87, 1.98]}, "largest_move_of_the_host_A": 0.26, "guest_Bader_charge_e": 1.86, "change_in_work_function_eV": 0.73, "segregation_energy_eV": -1.2}, "change_in_work_of_separation_eV_per_guest": {"r²SCAN": -0.74, "PBEsol": -0.63, "RPBE": -0.77}, "at_this_coverage": {"r²SCAN": {"J_m2": -0.21, "percent_of_the_clean_work": -10.5}}, "agreement": "The methods agree on the sign. In r²SCAN, PBEsol and RPBE it lowers the work of separation of the boundary. They span 0.14 eV, or 18% of the largest."}, "with_the_guest_left_where_that_cut_finds_it": {"form": "1.6 Å beyond the outermost plane of a face that ends in N and Ti, with one Ti site left empty on the other face", "r²SCAN": {"site_without_the_guest": {"neighbours": "5 N at a mean 2.08 Å", "Voronoi_volume_A3": 13.4}, "guest_to_neighbours_A": {"N": [1.75]}, "largest_move_of_the_host_A": 0.23, "guest_Bader_charge_e": 0.24, "change_in_work_function_eV": 1.45, "segregation_energy_eV": -0.42}, "change_in_work_of_separation_eV_per_guest": {"r²SCAN": 0.04, "PBEsol": 0.85, "RPBE": -0.06}, "at_this_coverage": {"r²SCAN": {"J_m2": 0.01, "percent_of_the_clean_work": 0.6}}, "agreement": "The methods disagree on the sign. In RPBE it lowers the work of this parting, which isn't the easiest. In PBEsol it raises the work of this parting, which isn't the easiest. In r²SCAN the value is within 0.05 eV of zero. They span 0.91 eV, or 107% of the largest."}}, "structure": {"about": "The lowest form at the boundary, relaxed in r²SCAN, in Å, from the guest outwards. The boundary is normal to z.", "cell": [[4.232, 6.692, 0.0], [-4.232, 6.692, 0.0], [0.0, 0.0, 26.702]], "atoms": "Si 0.00 0.00 0.00; N -1.85 -0.03 -0.06; N 0.18 -0.60 -1.74; N 0.17 -1.85 0.81; N 0.17 1.93 -0.57; N 2.32 -0.02 -0.06; Ti 0.19 -0.54 2.59; Ti 0.18 2.50 1.37; Ti -1.95 -0.70 -1.99; Ti -1.99 2.04 -0.55; Ti -2.01 -1.89 0.97; Ti 0.17 -2.69 -1.14; Ti 0.18 1.40 -2.58; Ti 2.31 -0.69 -1.95; Ti 2.37 -1.79 0.92; Ti 2.36 1.96 -0.53; N -1.93 -0.61 2.67; N -1.94 1.36 -2.59; N -1.95 -2.67 -1.18; N 2.29 -0.60 2.67; N 0.18 1.48 3.25; N -1.93 2.66 1.42; N 2.30 1.35 -2.58; N 2.30 -2.66 -1.19; N 2.29 2.66 1.42; Ti -4.02 -0.03 -0.07; Ti -1.94 1.57 3.16; Ti 0.18 -1.33 -3.93; Ti 0.19 4.03 -1.17; Ti 2.31 1.57 3.17; Ti 0.19 -4.03 1.41; N -1.93 -1.34 -3.95; N 0.18 -3.31 -3.23; N 0.18 0.68 -4.59; N 0.18 3.36 -3.24; N 0.18 -4.69 -0.52; N 2.29 -1.33 -3.93; N 0.18 -1.30 4.61; N 0.18 4.76 0.93; Ti -1.93 0.68 -4.59; Ti -1.94 -3.34 -3.27; Ti -1.93 3.35 -3.28; Ti -1.92 -1.32 4.59; Ti 2.29 0.68 -4.58; Ti 2.29 -1.32 4.59; Ti 0.18 0.69 5.30; Ti 0.18 -3.33 4.21; Ti 0.18 3.35 4.22; N -1.94 -3.32 4.16; N -1.93 3.37 4.16; N -1.93 0.71 5.33; N 2.30 0.71 5.32; Ti 0.18 -5.30 -2.57; Ti 0.18 2.67 -5.29; N 0.18 -5.21 3.26; N -1.93 2.70 -5.24; N 0.18 -2.00 -5.94; N 0.19 6.02 -1.94; N 2.30 2.70 -5.24; Ti -1.93 -1.97 -5.90; Ti 0.18 -0.02 -6.62; Ti 2.29 -1.97 -5.90; Ti 0.18 -4.01 -5.28; Ti 0.18 5.36 -3.92; N 0.18 2.70 6.07; Ti 0.18 6.16 2.70; N -1.94 0.01 -6.62; Ti -1.94 2.69 6.11; Ti 0.18 -1.93 6.70; N 2.30 0.01 -6.62; Ti 2.30 2.69 6.11; N 0.18 5.40 4.61; N -1.93 -1.96 6.70; N 0.18 -3.99 6.07; N 2.30 -1.96 6.70; N 0.18 0.04 7.37; N 0.18 2.03 -7.25; N 0.18 -6.01 -4.60; N 0.18 4.68 -5.96; Ti -1.93 0.01 7.39; Ti 2.30 0.01 7.39; Ti -1.94 2.05 -7.22; Ti -4.05 -0.02 -6.64; Ti 2.30 2.05 -7.22; Ti 0.18 -5.99 5.32; Ti 0.18 4.76 6.69; Ti 0.18 2.05 8.03; N -4.05 0.04 7.37; Ti 0.18 -2.66 -7.98; N -1.93 2.03 8.07; N 0.18 -4.66 -7.25; N 2.30 2.03 8.08; N -1.94 -2.66 -7.99; N 0.18 -0.66 -8.70; N 2.30 -2.66 -7.98; Ti -1.94 -0.65 -8.71; Ti 0.18 4.04 -7.98; Ti 2.30 -0.65 -8.71; N 0.18 -2.65 8.73; Ti 0.18 1.40 -9.12; Ti 0.18 -4.65 8.04; Ti -1.94 -2.65 8.72; Ti 2.30 -2.65 8.72; Ti 0.18 -0.65 9.41; N -1.93 1.37 -9.17; N 2.30 1.37 -9.16; N -1.93 -0.63 9.37; N 0.18 4.04 8.73; N 2.30 -0.63 9.37; N 0.18 1.35 10.08; Ti -1.93 1.38 10.05; Ti 2.30 1.38 10.05; Ti 0.18 -5.29 -9.12; N 0.18 6.03 -8.70; N 0.18 3.25 -10.10; N 0.18 -3.44 -10.10; Ti 0.18 -1.41 -10.60; Ti -1.93 3.12 -10.23; N -1.93 -1.37 -10.64; N 2.30 -1.37 -10.64; Ti -1.93 -3.57 -10.23; Ti 0.18 6.04 9.41; Ti 0.18 3.33 10.76; Ti 0.18 -3.36 10.76; N 0.18 -5.34 10.08; N -1.93 -3.33 10.75; N -1.93 3.36 10.75; N 0.18 -1.31 11.38; Ti -1.93 -1.29 11.35; Ti 2.30 -1.29 11.35; Ti 0.18 5.28 -10.60; Ti 0.18 1.93 -11.97; Ti 0.18 0.69 12.11; N -1.93 1.98 -11.93; N -1.93 0.69 12.12; N 2.30 1.98 -11.93; N 2.30 0.69 12.12; N 0.18 -0.09 -12.47; Ti -1.93 -0.22 -12.34; Ti 2.30 -0.22 -12.34; N 0.18 5.38 11.38; Ti 0.18 -4.76 -11.97; N 0.18 2.69 12.83; N -4.05 -0.09 -12.47; Ti -1.93 2.70 12.84; Ti 2.30 2.70 12.84; Ti 0.18 -1.94 13.25; N 0.18 -4.00 12.83; Ti 0.18 -6.00 12.11; N -1.93 -1.97 13.30; N 2.30 -1.97 13.30; Ti 0.18 4.75 13.25"}, "run_times": ["relaxations with the learned potential PET-MAD, which propose the guest's sites, 3 runs (128 to 152 atoms): 80 to 270 s each on 16 vCPUs (AMD EPYC, Intel Xeon).", "r²SCAN relaxation, 19 runs (128 to 152 atoms): 115 to 2,678 s each on 8 vCPUs (AMD EPYC, AMD EPYC 9755, Intel Xeon, Intel Xeon 6975P-C).", "r²SCAN single point, with a search for lower electronic states, in the DFT code, 2 runs (128 to 152 atoms): 31 to 44 s each on one H200.", "r²SCAN single point, with a search for lower electronic states, in the DFT code, 7 runs (128 to 152 atoms): 586 to 2,628 s each on 16 vCPUs (AMD EPYC, AMD EPYC 9755, Intel Xeon).", "PBEsol stresses of the perfect crystal, for its lattice, in the DFT code (2 atoms): 5 s on 16 vCPUs (AMD EPYC).", "PBEsol single point, with a search for lower electronic states, in the DFT code, 2 runs (128 to 152 atoms): 526 to 641 s each on 16 vCPUs (AMD EPYC, Intel Xeon).", "PBEsol single point, with a search for lower electronic states, in the DFT code, 2 runs (128 to 152 atoms): 23 to 26 s each on one H200.", "RPBE stresses of the perfect crystal, for its lattice, in the DFT code (2 atoms): 5 s on 16 vCPUs (AMD EPYC).", "RPBE single point, with a search for lower electronic states, in the DFT code, 2 runs (128 to 152 atoms): 256 to 501 s each on 16 vCPUs (AMD EPYC, AMD EPYC 9755).", "RPBE single point, with a search for lower electronic states, in the DFT code, 2 runs (128 to 152 atoms): 20 to 25 s each on one H200.", "PBEsol single point, with a search for lower electronic states, in the DFT code, 3 runs (152 atoms): 23 to 31 s each on one H100.", "RPBE single point, with a search for lower electronic states, in the DFT code, 3 runs (152 atoms): 28 s each on one H100.", "r²SCAN single point, with a search for lower electronic states, in the DFT code, 2 runs (152 atoms): 54 to 60 s each on one H100."]}